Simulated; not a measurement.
{"step": "EtCpH* → (EtCp)* + H*", "abbreviations": {"EtCpH": "1-ethylcyclopentadiene, C7H10", "EtCp": "ethylcyclopentadienyl, C7H9"}, "face": "NiSi₂(111)", "about": "Part of a network of reactions for the thermal atomic layer deposition of NiSi2 on itself. The slab was cut from the crystal at rev-vdW-DF2's lattice (a = 5.437 Å), and is 10.9 Å thick, with its lowest 50% of atoms held and Si outermost. In rev-vdW-DF2 it had the lowest surface energy of 18 endings of 9 low-index faces that aren't polar, each in its smallest cell, at chemical potentials midway between those of the film's equilibria with its two neighbouring solids. In rev-vdW-DF2's tests of this slab with Cl, CO and an adatom, a finer k-mesh than the energies' moved an energy of adsorption by up to 0.02 eV (2.5%), a wider cell (where the site was the same) by 0.009 eV (1.1%), and more held layers by 0.01 eV (1.2%), where the percentages are of those energies' mean size.", "method": "Plane-wave PAW DFT in our DFT code. rev-vdW-DF2 made the structures and vibrations, from starts that learned potentials proposed, and r²SCAN+rVV10, optB88-vdW and RPBE are single points on those structures. optB88-vdW is close kin to rev-vdW-DF2, so their agreement shows little, and RPBE has no dispersion, so it binds large fragments too weakly. A star marks what is adsorbed. Each fragment is alone in its cell on a clean face, where a film that grows is crowded and rough. Energies are electronic, with no zero-point energy unless they say so. The slab is Ni36Si72, with its lowest 54 atoms held, in a cell of 1.15 nm² by 30 Å, with a dipole correction. Its k-mesh is 2×2 shifted for structures and 3×3 shifted for energies, which are extrapolated from a Gaussian smearing of 0.2 eV. Each energy had a search for lower electronic states. rev-vdW-DF2's also tested for a magnet, and the other methods have spin only where it found one. Wavenumbers are with the slab held still, so by the reduced mass the stretch of a bond to one of its atoms is too low, by up to about half where that atom is much the lighter. Reactants and products are each at their lowest found, and apart, from runs that aren't among those timed here. Free molecules and solids were relaxed in rev-vdW-DF2 too, in cells and meshes of their own, and each method has one cutoff for them and the slab. Atoms count as bonded within 1.22 times the sum of their covalent radii plus 0.1 Å, and hollows of different stacking aren't told apart.", "search": "The learned potential PET-MAD began 18 scans and 40 guesses with the bonds half made, and refined the lowest, which it also tried at 24 other places. Another learned potential climbed from 32 copies of the lowest tops. DFT tried 4 of the lowest paths, and a lower one may exist. Moves between sites and conformers are taken to be faster than the step. One calculator jumped between all these structures, which is the likely cause of any warning on its trajectory's energy.", "known_errors": ["Against 15 barriers of small molecules on Ru, Rh, Ir and NiAl, derived from measurements (three are those of functionals that match molecular beams, one of them RPBE), the mean absolute error was 0.41 eV (46% of the mean size) in rev-vdW-DF2, 0.50 (55%) in r²SCAN+rVV10, 0.35 (39%) in optB88-vdW and 0.16 (18%) in RPBE. On average rev-vdW-DF2 put the 7 from the gas 0.56 eV (77%) too low, the 5 splittings on the surface 0.29 eV (31%) too low and the 3 recombinations 0.28 eV (22%) too high. In rev-vdW-DF2, 29 differences between them of over 0.2 eV (0.87 on average) were 58% off, and 86% had the right sign. So rev-vdW-DF2 missed our pass mark (0.2 eV and 25%, with differences under 50% off and 85% right in sign). RPBE met it. Trends between faces are barely tested. No measured case had a halogen, a precursor or a large ligand, or was on Mo or a silicide.", "A random 162 steps were searched again on PET-MAD alone, about three times as hard and from another seed. In rev-vdW-DF2 its top was over 0.1 eV lower (about 14% of a typical barrier) in 24, and that much higher in 11. Only 10 of the lower ones were converged saddles that lead to the products, and those were at most 0.5 eV lower.", "As a test of the program alone, VASP made r²SCAN+rVV10 single points on the same structures for 1099 steps of smaller fragments without spin. Its barriers differed from our DFT code's by a mean 0.004 eV (0.6% of their mean size), and by at most 0.03."], "outcome": "The top is a saddle that was converged on DFT's forces, with a negative curvature along its mode. DFT relaxations from its two sides gave the structures before and after it. Those could stop at 0.05 eV/Å, so either may be a shelf and no true minimum.", "top_above_the_reactants_eV": {"rev-vdW-DF2": 1.08, "r²SCAN+rVV10": 1.11, "optB88-vdW": 1.08, "RPBE": 0.93, "range": "0.18 eV, 17% of their mean size (0.03 eV without RPBE)"}, "top_above_the_free_molecule_eV": {"rev-vdW-DF2": -0.38, "r²SCAN+rVV10": -0.52, "optB88-vdW": -0.43, "RPBE": 0.72, "range": "1.24 eV, 242% of their mean size (0.14 eV without RPBE)", "signs": "differ, but only by RPBE's"}, "reaction_energy_eV": {"rev-vdW-DF2": 0.22, "r²SCAN+rVV10": 0.17, "optB88-vdW": 0.15, "RPBE": 0.07, "range": "0.15 eV, 98% of their mean size (0.07 eV without RPBE)", "signs": "agree"}, "rates": {"about": "By transition-state theory, at kT/h over the highest in free energy of the top and the two sides, with no tunnelling, diffusion or count of equivalent paths. Where two fragments meet, a constant is per site, and is to be multiplied by both coverages. The adsorbate's atoms vibrate harmonically on a rigid slab, with imaginary modes and those under 50 cm⁻¹ raised to that, which understates the entropy of what is loosely bound.", "°C": [200, 300, 400], "forward": {"rev-vdW-DF2_zero_point_change_to_the_top_eV": -0.19, "rev-vdW-DF2_prefactor_over_the_top_at_300_°C_per_s": "7.1e+13", "log10_rate_constant_per_s": {"rev-vdW-DF2": [4.3, 6.1, 7.3], "r²SCAN+rVV10": [4.0, 5.8, 7.1], "optB88-vdW": [4.3, 6.0, 7.3], "RPBE": [5.9, 7.4, 8.4], "range": [1.9, 1.6, 1.3], "range_without_RPBE": [0.3, 0.3, 0.2]}}, "backward": {"rev-vdW-DF2_zero_point_change_to_the_top_eV": -0.07, "rev-vdW-DF2_prefactor_over_the_top_at_300_°C_per_s": "7.1e+12", "log10_rate_constant_per_s": {"rev-vdW-DF2": [4.4, 5.9, 7.0], "r²SCAN+rVV10": [3.5, 5.2, 6.4], "optB88-vdW": [3.7, 5.3, 6.4], "RPBE": [4.4, 5.9, 7.0], "range": [0.9, 0.7, 0.6], "range_without_RPBE": [0.9, 0.7, 0.6]}}, "from_the_gas": {"about": "Of an ideal gas that is trapped at every collision, and then either leaves or takes this step, on 15 sites a nm².", "collisions_per_site_and_s_at_10_Pa": [8300.0, 7600.0, 7000.0], "log10_chance_per_collision": {"rev-vdW-DF2": [-0.2, -0.6, -1.1], "r²SCAN+rVV10": [0.0, -0.1, -0.3], "optB88-vdW": [-0.1, -0.3, -0.7], "RPBE": [-11.5, -10.2, -9.3], "range": [11.5, 10.1, 9.0], "range_without_RPBE": [0.2, 0.5, 0.8]}}}, "in_rev-vdW-DF2": {"apart": {"EtCpH*": "C to 1 Si (×2)", "(EtCp)*": "C to 1 Si", "H*": "H to 1 Si"}, "along_the_path": {"before": {"eV_against_the_top_on_the_structures_mesh": -0.5, "parting_C15–H16_Å": 1.11, "bonded": "C to 1 Si"}, "top": {"eV_against_the_top_on_the_structures_mesh": 0.0, "parting_C15–H16_Å": 1.5, "bonded": "C to 1 Si; H to 1 Si"}, "after": {"eV_against_the_top_on_the_structures_mesh": -0.68, "parting_C15–H16_Å": 3.19, "bonded": "C to 1 Si; H to 1 Si"}}, "at_the_top": {"bonds_to_the_slab_Å": {"C13–Si(s)": [2.01], "H16–Si(s)": [1.72]}, "own_bonds_Å": {"C1–C5": 1.53, "C5–C8": 1.49, "C8–C9": 1.43, "C9–C11": 1.38, "C11–C13": 1.47, "C8–C15": 1.41, "C13–C15": 1.5}, "bader_charge_e": -0.54, "bader_charges_e": {"C1": 0.03, "C5": 0.05, "C8": -0.01, "C9": -0.04, "C11": -0.05, "C13": -0.51, "C15": -0.08}, "work_function_eV": {"clean": 4.74, "with_it": 4.07}, "largest_move_of_a_slab_atom_Å": 0.15, "wavenumbers_cm-1": "971i 42 45 71 92 106 162 210 241 289 351 405 540 570 628 712 733 768 814 874 898 898 952 970 997 1010 1041 1051 1064 1110 1182 1214 1229 1241 1318 1363 1375 1403 1417 1447 1454 1481 2830 2949 2965 2967 3011 3022 3069 3104 3121", "structure_Å": "C1 0.00 0.00 4.11; H2 1.01 0.30 4.41; H3 0.10 -0.78 3.34; H4 -0.50 -0.44 4.98; C5 -0.78 1.20 3.57; H6 -0.79 2.03 4.29; H7 -0.25 1.59 2.67; C8 -2.17 0.90 3.13; C9 -3.25 1.83 3.08; H10 -3.21 2.85 3.46; C11 -4.36 1.23 2.51; H12 -5.34 1.68 2.37; C13 -3.99 -0.11 2.03; H14 -4.66 -0.94 2.31; C15 -2.57 -0.29 2.47; H16 -1.54 -0.13 1.38; H17 -2.17 -1.28 2.69; Si(s) -4.25 -0.11 0.04; Si(s) -0.52 -0.13 -0.01"}}, "notes": ["No barrier was sought between the gas and its adsorbed state."], "run_times": ["a search for a fragment's poses with the learned potential PET-MAD (125 atoms): 1,006 s on 16 vCPUs (AMD EPYC).", "a search for a step's saddles with the learned potential PET-MAD (125 atoms): 1,636 s on 16 vCPUs (AMD EPYC).", "rev-vdW-DF2 search for a saddle and its ends in our DFT code, with the learned potential PET-MAD choosing the steps, 2 runs (125 atoms): 913 to 1,816 s each on 16 vCPUs (AMD EPYC, Intel Xeon).", "rev-vdW-DF2 relaxation of a slab in our DFT code (108 atoms): 33 s on 16 vCPUs (AMD EPYC).", "rev-vdW-DF2 single point on a slab in our DFT code, with a search for lower electronic states, 3 runs (108 to 125 atoms): 26 to 384 s each on 16 vCPUs (AMD EPYC).", "r²SCAN+rVV10 single point on a slab in our DFT code, with a search for lower electronic states, 2 runs (108 to 125 atoms): 154 to 229 s each on 16 vCPUs (AMD EPYC).", "optB88-vdW single point on a slab in our DFT code, with a search for lower electronic states, 2 runs (108 to 125 atoms): 47 to 103 s each on 16 vCPUs (AMD EPYC, Intel Xeon).", "RPBE single point on a slab in our DFT code, with a search for lower electronic states, 2 runs (108 to 125 atoms): 34 to 43 s each on 16 vCPUs (AMD EPYC).", "searches for saddles and their ends with a learned potential, and not DFT (125 atoms): 20 s on one shared H100.", "rev-vdW-DF2 force constants of an adsorbate by finite differences in our DFT code, 3 runs (125 atoms): 578 to 881 s each on 16 vCPUs (AMD EPYC)."]}